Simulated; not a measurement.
{"material": "Ca on Ga₂AsSb(110)", "family": "semiconductors under one contact", "design": {"semiconductor": "Ga2AsSb", "face": "(110)", "contact": "Ca"}, "name": "Ca on Ga₂AsSb(110)", "semiconductor": "Ga2AsSb", "semiconductor_face": "(110)", "contact": "Ca", "contact_structure": "fcc", "contact_space_group": "Fm-3m", "spin": "none, so any magnetic order is left out", "terminating_element": null, "segregated_element": null, "method": "Periodic cells of alternating semiconductor and contact, each with two interfaces and its own orientation of the contact, which takes the strain. The learned potential PET-MAD chose each cell's endings and arrangement. Our DFT code then relaxed all but the semiconductor's middle in r²SCAN (PAW, 480 eV). A barrier joins r²SCAN's Fermi level to the bulk's HSE06 band edges through the electrostatic potential in that middle, with spin–orbit coupling in the valence edge. It and the interface energy are means of the cell's two interfaces. The interface energy is against the bulk semiconductor and the strained contact, whose strain energy is the learned potential's, at the chemical potentials given, which are in the middle of any range that is left free, and against the pure element for any added atoms. That with no reservoir has each cell at the potentials that favour it least, of those that the two crystals allow with the difference between the two mixed elements held as given. A relaxation has settled once its forces are under 0.12 eV/Å and the next step promises under 0.03 eV, or once they are under 0.35 eV/Å and two steps have gained under 0.03 eV.", "check_against_measurements": {"summary": "The calculated electron barriers were compared with 84 published values, for cleanly laid metals and a few silicides on 16 semiconductors, and their difference between two semiconductors under one contact was 0.42 eV off (root mean square), or 0.38 eV without two partly finished cases. Diamond, SiC, GaN and ZnO were then set aside, as their barriers had been 0.6 to 1.2 eV off in separate checks of changing the contact, and on the other eleven it was 0.30 eV off, against 0.58 eV for predicting none, with barriers that were 0.16 eV too low on average, and nearly 0.4 eV on ZnS, ZnTe and CdTe. The difference between two contacts on one III–V crystal was worse than predicting none, and so was that between two nitrides or other such compounds on Si or Ge. On Ge, counting a later comparison, six of the seven contacts that were calculated under 0.35 eV measure 0.49 to 0.60. The ordered alloys, InAs, GaSb, AlSb, AlP, BP, BAs, BeTe, CdSe, the polar faces of CdS, compound contacts on any of these but Si and Ge, hole barriers, interface energies and the effect of changing the face are unchecked.", "properties": {"electron barrier": {"bar": "missed, with an error in a change of 0.42 eV, against a bar of 0.40 and 1.50 for predicting no change, once two partly finished cases are counted", "least_change_taken_as_resolved": "0.45 eV"}}, "failed": {"a barrier's change between two contacts on one III–V crystal": "an error in a change of 0.22 eV, against a bar of 0.40 and 0.17 for predicting no change", "a barrier's change between two nitrides or other such compounds on Si or Ge": "an error in a change of 0.36 eV, against a bar of 0.40 and 0.26 for predicting no change"}}, "notes": ["arsenic's chemical potential is against its layers as r²SCAN relaxed them, which lie much further apart than in grey arsenic", "every interface is clean and at 0 K; the search lets the outer 3 to 4 Å of each crystal mix, which for a reactive metal can take up most or all of the contact, as that may be only 11 Å thick", "the search is short and can miss the lowest arrangement, and the barriers have no image lowering or band bending", "the k-mesh is shifted to leave out the zone's centre, so states at a band's very edge aren't sampled; a negative barrier means that the Fermi level lies in the band, and its size is rough", "VASP supplied the band edges' small steps from the k-mesh to the true extrema, and the spin–orbit shift", "the two mixed elements' chemical potentials differ as the energies of formation of GaAs and GaSb do, or as nearly as the contact allows", "Ga₂AsSb is an ordered crystal, which stands for the alloy with equal parts", "a parent compound's calculated gap is 0.2 to 0.4 eV too narrow, so this crystal's is probably narrower than the real alloy's"], "caution": "Some of these results are doubtful; see the notes after them.", "electron_barrier_eV": 0.08, "hole_barrier_eV": 0.33, "hse06_band_gap_eV": 0.41, "interface_energy_J_per_m2": -2.98, "interface_energy_with_no_reservoir_J_per_m2": -2.86, "values_are": "means over the cells", "cells_without_a_result": 0, "barrier_standard_error_eV": 0.13, "barrier_standard_error_is": "from the difference between a cell's two interfaces", "chemical_potentials_against_the_elements_eV": {"Ga": -0.2, "As": -0.63, "Sb": -0.2, "Ca": 0.0}, "cells": [{"contact_face": "(110)", "contact_strains_percent": [6.1, 6.1], "area_angstrom2": 49.3, "formula": "As14Ca15Ga22Sb13", "electron_barrier_eV": 0.03, "hole_barrier_eV": 0.38, "interface_energy_J_per_m2": -3.18, "rough_electron_barriers_at_the_semiconductors_upper_and_lower_faces_from_the_field_in_its_middle_eV": [-0.17, 0.23], "k_mesh": [4, 4, 1], "largest_force_eV_per_angstrom": 0.041, "relaxation_settled": true, "thickest_mixed_layer_angstrom": 5.3, "contact_atoms": 15, "contact_atoms_over_3.6_angstrom_from_the_semiconductors": 0, "structure_from_the_learned_potential": {"lattice_angstrom": [[4.176, 5.905, 0.0], [-4.176, 5.905, 0.0], [3.596, 1.843, 35.625]], "species": ["As", "Sb", "Ga", "As", "Ca", "Ca", "Ca", "Ca", "Ga", "Ga", "As", "As", "Ga", "Ga", "Sb", "Sb", "As", "Ga", "As", "Ga", "Ga", "Sb", "Ga", "Sb", "As", "Ga", "As", "Ga", "Ga", "Sb", "Ga", "Sb", "As", "Ga", "As", "Ga", "Ga", "Sb", "Ga", "Sb", "As", "As", "Ga", "Ga", "Ga", "Ga", "Sb", "Sb", "Ca", "Ga", "As", "Ca", "Ca", "As", "Ca", "Ca", "Sb", "Sb", "Ca", "Ca", "Ca", "Ca", "Ca", "Ca"], "cartesian_positions_angstrom": [[2.328, 8.572, -14.453], [-2.17, 8.619, -14.378], [0.054, 0.871, -13.727], [-0.055, 6.069, -12.698], [0.182, 8.909, -12.349], [-0.041, 3.344, -12.053], [2.077, 6.097, -10.724], [-2.06, 6.161, -10.656], [2.103, 8.917, -9.678], [-2.087, 8.939, -9.691], [0.013, 10.403, -9.388], [0.001, 4.471, -9.215], [0.008, 11.739, -7.272], [-0.003, 5.849, -7.21], [2.085, 7.429, -7.398], [-2.08, 7.443, -7.397], [0.0, 10.334, -5.22], [2.088, 3.055, -5.22], [0.0, 4.429, -5.22], [-2.088, 3.055, -5.22], [0.0, 11.708, -3.132], [-2.088, 7.381, -3.132], [0.0, 5.803, -3.132], [2.088, 7.381, -3.132], [0.0, 10.334, -1.044], [2.088, 3.055, -1.044], [0.0, 4.429, -1.044], [-2.088, 3.055, -1.044], [0.0, 11.708, 1.044], [-2.088, 7.381, 1.044], [0.0, 5.803, 1.044], [2.088, 7.381, 1.044], [0.0, 10.334, 3.132], [2.088, 3.055, 3.132], [0.0, 4.429, 3.132], [-2.088, 3.055, 3.132], [0.0, 11.708, 5.22], [-2.088, 7.381, 5.22], [0.0, 5.803, 5.22], [2.088, 7.381, 5.22], [-0.035, 4.457, 7.282], [0.033, 10.29, 7.279], [-2.114, 8.992, 7.309], [2.11, 8.895, 7.35], [-0.274, 5.693, 9.417], [0.106, 11.682, 9.288], [-2.149, 7.599, 9.525], [2.116, 7.34, 9.56], [1.851, 4.416, 11.337], [-1.159, 3.98, 11.249], [0.584, 10.404, 11.458], [0.0, 7.546, 11.97], [-0.055, 1.341, 12.14], [1.852, 6.392, 13.915], [-0.332, 4.358, 14.247], [3.986, 4.537, 14.385], [2.016, 2.069, 14.333], [1.911, 10.022, 16.734], [0.349, 7.267, 16.221], [4.249, 7.475, 16.737], [3.698, 10.669, 19.255], [3.624, 4.221, 18.942], [1.872, 7.365, 20.644], [5.397, 7.567, 20.824]]}, "structure_relaxed_in_r2scan": {"lattice_angstrom": [[4.176, 5.905, 0.0], [-4.176, 5.905, 0.0], [3.633, 1.793, 35.65]], "species": ["As", "Sb", "Ga", "As", "Ca", "Ca", "Ca", "Ca", "Ga", "Ga", "As", "As", "Ga", "Ga", "Sb", "Sb", "As", "Ga", "As", "Ga", "Ga", "Sb", "Ga", "Sb", "As", "Ga", "As", "Ga", "Ga", "Sb", "Ga", "Sb", "As", "Ga", "As", "Ga", "Ga", "Sb", "Ga", "Sb", "As", "As", "Ga", "Ga", "Ga", "Ga", "Sb", "Sb", "Ca", "Ga", "As", "Ca", "Ca", "As", "Ca", "Ca", "Sb", "Sb", "Ca", "Ca", "Ca", "Ca", "Ca", "Ca"], "cartesian_positions_angstrom": [[2.307, 8.582, -14.47], [-2.152, 8.638, -14.454], [0.058, 0.906, -13.796], [-0.035, 6.05, -12.656], [0.159, 8.894, -12.38], [-0.024, 3.32, -12.046], [2.038, 6.061, -10.671], [-2.023, 6.105, -10.622], [2.101, 8.898, -9.672], [-2.088, 8.908, -9.689], [0.008, 10.39, -9.374], [0.004, 4.432, -9.178], [0.01, 11.739, -7.28], [-0.002, 5.849, -7.21], [2.087, 7.432, -7.376], [-2.08, 7.445, -7.376], [0.0, 10.334, -5.22], [2.088, 3.055, -5.22], [0.0, 4.429, -5.22], [-2.088, 3.055, -5.22], [0.0, 11.708, -3.132], [-2.088, 7.381, -3.132], [0.0, 5.803, -3.132], [2.088, 7.381, -3.132], [0.0, 10.334, -1.044], [2.088, 3.055, -1.044], [0.0, 4.429, -1.044], [-2.088, 3.055, -1.044], [0.0, 11.708, 1.044], [-2.088, 7.381, 1.044], [0.0, 5.803, 1.044], [2.088, 7.381, 1.044], [0.0, 10.334, 3.132], [2.088, 3.055, 3.132], [0.0, 4.429, 3.132], [-2.088, 3.055, 3.132], [0.0, 11.708, 5.22], [-2.088, 7.381, 5.22], [0.0, 5.803, 5.22], [2.088, 7.381, 5.22], [-0.047, 4.451, 7.266], [0.024, 10.286, 7.269], [-2.124, 8.983, 7.317], [2.101, 8.884, 7.358], [-0.248, 5.703, 9.392], [0.086, 11.678, 9.28], [-2.17, 7.593, 9.536], [2.092, 7.331, 9.57], [1.861, 4.411, 11.383], [-1.158, 4.039, 11.233], [0.586, 10.406, 11.434], [-0.009, 7.534, 11.965], [-0.079, 1.363, 12.133], [1.849, 6.402, 13.902], [-0.323, 4.398, 14.256], [4.002, 4.57, 14.375], [2.026, 2.098, 14.285], [1.9, 10.113, 16.719], [0.38, 7.318, 16.229], [4.282, 7.463, 16.751], [3.755, 10.646, 19.232], [3.62, 4.242, 18.94], [1.94, 7.328, 20.716], [5.411, 7.54, 20.836]]}}, {"contact_face": "(100)", "contact_strains_percent": [6.1, -0.0], "area_angstrom2": 98.6, "formula": "As25Ca37Ga45Sb26", "electron_barrier_eV": -0.03, "hole_barrier_eV": 0.44, "interface_energy_J_per_m2": -3.06, "rough_electron_barriers_at_the_semiconductors_upper_and_lower_faces_from_the_field_in_its_middle_eV": [0.25, -0.31], "depth_of_the_deepest_atom_whose_bonding_differs_from_the_bulks_angstrom": 4.2, "k_mesh": [4, 2, 1], "largest_force_eV_per_angstrom": 0.053, "relaxation_settled": true, "thickest_mixed_layer_angstrom": 8.0, "contact_atoms": 37, "contact_atoms_over_3.6_angstrom_from_the_semiconductors": 0, "structure_from_the_learned_potential": {"lattice_angstrom": [[0.0, 5.905, 0.0], [-16.703, 0.0, 0.0], [6.463, -4.015, 37.199]], "species": ["As", "Sb", "Ga", "Sb", "Ca", "Ca", "Sb", "Ca", "Ca", "Ca", "Sb", "Sb", "Ca", "Ca", "Sb", "Ga", "Ca", "Ga", "Ca", "Ca", "As", "Ga", "Ca", "As", "As", "Ga", "Ga", "Ca", "Sb", "Ga", "Ga", "Ga", "Ga", "Sb", "Sb", "Sb", "As", "Ga", "As", "Ga", "As", "Ga", "As", "Ga", "Ga", "Sb", "Ga", "Sb", "Ga", "Sb", "Ga", "Sb", "As", "Ga", "As", "Ga", "As", "Ga", "As", "Ga", "Ga", "Sb", "Ga", "Sb", "Ga", "Sb", "Ga", "Sb", "As", "Ga", "As", "Ga", "As", "Ga", "As", "Ga", "Ga", "Sb", "Ga", "Sb", "Ga", "Sb", "Ga", "Sb", "As", "As", "As", "Ga", "Ga", "Ga", "As", "Ga", "Ga", "Ga", "Ca", "Sb", "Sb", "Ca", "Ga", "Sb", "Ca", "Sb", "Ca", "Ca", "As", "Ca", "Ca", "As", "As", "Ca", "Ga", "Ca", "Ga", "Ga", "Ca", "Ca", "As", "Ca", "Ca", "Ga", "Ca", "Ca", "Ca", "Ca", "Ca", "Ca", "As", "Ca", "Ca", "Ca", "Ca", "Ca", "Ca"], "cartesian_positions_angstrom": [[-11.971, 2.474, -17.191], [-7.629, 1.134, -17.467], [-4.141, 4.413, -15.478], [-15.626, 5.012, -16.627], [-1.065, 2.917, -15.109], [-13.076, 2.774, -14.126], [-2.504, 6.066, -13.946], [-9.681, 1.42, -15.0], [-5.592, 5.771, -12.632], [-15.565, 5.548, -13.541], [-12.387, 5.741, -13.416], [-6.746, 2.768, -12.807], [-9.664, 4.425, -12.423], [-3.493, 3.03, -12.536], [0.742, 2.55, -12.591], [-10.629, 1.645, -12.21], [-1.364, 5.913, -11.09], [-5.183, 0.83, -9.96], [-13.377, 0.959, -10.464], [-8.47, 1.28, -10.122], [-15.68, 5.203, -9.618], [-11.208, 2.971, -9.934], [-6.174, 3.785, -9.544], [-9.021, 4.311, -9.526], [-3.461, 4.695, -9.555], [-3.026, 2.189, -9.789], [-13.429, 3.972, -8.918], [0.046, 2.595, -9.482], [-6.382, 1.311, -7.422], [-8.63, 5.653, -7.348], [-16.503, 5.899, -7.311], [-4.091, 5.749, -7.3], [-12.617, 5.705, -7.293], [-10.616, 1.521, -7.492], [-14.453, 1.747, -7.377], [-2.061, 1.485, -7.325], [-12.527, 4.429, -5.22], [-14.615, 3.055, -5.22], [-8.351, 4.429, -5.22], [-10.439, 3.055, -5.22], [-4.176, 4.429, -5.22], [-6.264, 3.055, -5.22], [-16.703, 4.429, -5.22], [-2.088, 3.055, -5.22], [-12.527, 5.803, -3.132], [-14.615, 1.476, -3.132], [-8.351, 5.803, -3.132], [-10.439, 1.476, -3.132], [-4.176, 5.803, -3.132], [-6.264, 1.476, -3.132], [-16.703, 5.803, -3.132], [-2.088, 1.476, -3.132], [-12.527, 4.429, -1.044], [-14.615, 3.055, -1.044], [-8.351, 4.429, -1.044], [-10.439, 3.055, -1.044], [-4.176, 4.429, -1.044], [-6.264, 3.055, -1.044], [-16.703, 4.429, -1.044], [-2.088, 3.055, -1.044], [-12.527, 5.803, 1.044], [-14.615, 1.476, 1.044], [-8.351, 5.803, 1.044], [-10.439, 1.476, 1.044], [-4.176, 5.803, 1.044], [-6.264, 1.476, 1.044], [-16.703, 5.803, 1.044], [-2.088, 1.476, 1.044], [-12.527, 4.429, 3.132], [-14.615, 3.055, 3.132], [-8.351, 4.429, 3.132], [-10.439, 3.055, 3.132], [-4.176, 4.429, 3.132], [-6.264, 3.055, 3.132], [-16.703, 4.429, 3.132], [-2.088, 3.055, 3.132], [-12.527, 5.803, 5.22], [-14.615, 1.476, 5.22], [-8.351, 5.803, 5.22], [-10.439, 1.476, 5.22], [-4.176, 5.803, 5.22], [-6.264, 1.476, 5.22], [-16.703, 5.803, 5.22], [-2.088, 1.476, 5.22], [-0.087, 4.299, 7.217], [-12.556, 4.578, 7.304], [-4.113, 4.579, 7.318], [-14.849, 5.982, 7.825], [-14.579, 3.137, 7.257], [-6.247, 3.137, 7.298], [-8.359, 4.471, 7.397], [-10.44, 3.075, 7.433], [-2.324, 2.798, 7.435], [-3.483, 0.933, 8.936], [-1.441, 5.007, 9.637], [-14.289, 2.102, 9.69], [-5.95, 1.799, 9.586], [-12.28, 5.54, 10.141], [-9.062, 4.893, 9.96], [-0.134, 2.198, 11.038], [-5.358, 4.747, 10.193], [-10.69, 2.527, 10.16], [-8.101, 1.342, 11.706], [0.046, 5.137, 12.68], [-2.885, 4.882, 12.181], [-3.233, 1.913, 11.886], [-13.88, 2.641, 12.622], [-7.426, 4.324, 12.424], [-13.119, 5.502, 13.068], [-10.256, 4.168, 12.91], [-0.034, 2.225, 13.921], [-5.065, 5.104, 13.952], [-2.276, 3.537, 14.53], [-8.15, 5.779, 14.646], [-7.297, 2.73, 15.004], [-14.745, 6.342, 15.334], [-4.466, 2.079, 14.746], [-11.172, 0.947, 14.753], [-2.108, 0.492, 15.505], [-9.53, 4.214, 16.313], [-6.23, 5.797, 17.261], [-3.957, 3.019, 17.557], [-12.408, 4.152, 17.236], [-9.716, 1.165, 17.529], [-0.107, 3.524, 16.742], [-15.379, 0.667, 18.83], [-12.778, 1.23, 17.266], [-6.034, 1.461, 20.595], [-2.968, 5.815, 19.387], [-12.19, 1.689, 20.091], [-8.508, 3.979, 19.401], [-0.673, 0.404, 21.799], [-15.18, 3.462, 21.486]]}, "structure_relaxed_in_r2scan": {"lattice_angstrom": [[0.0, 5.905, 0.0], [-16.703, 0.0, 0.0], [6.46, -4.1, 37.194]], "species": ["As", "Sb", "Ga", "Sb", "Ca", "Ca", "Sb", "Ca", "Ca", "Ca", "Sb", "Sb", "Ca", "Ca", "Sb", "Ga", "Ca", "Ga", "Ca", "Ca", "As", "Ga", "Ca", "As", "As", "Ga", "Ga", "Ca", "Sb", "Ga", "Ga", "Ga", "Ga", "Sb", "Sb", "Sb", "As", "Ga", "As", "Ga", "As", "Ga", "As", "Ga", "Ga", "Sb", "Ga", "Sb", "Ga", "Sb", "Ga", "Sb", "As", "Ga", "As", "Ga", "As", "Ga", "As", "Ga", "Ga", "Sb", "Ga", "Sb", "Ga", "Sb", "Ga", "Sb", "As", "Ga", "As", "Ga", "As", "Ga", "As", "Ga", "Ga", "Sb", "Ga", "Sb", "Ga", "Sb", "Ga", "Sb", "As", "As", "As", "Ga", "Ga", "Ga", "As", "Ga", "Ga", "Ga", "Ca", "Sb", "Sb", "Ca", "Ga", "Sb", "Ca", "Sb", "Ca", "Ca", "As", "Ca", "Ca", "As", "As", "Ca", "Ga", "Ca", "Ga", "Ga", "Ca", "Ca", "As", "Ca", "Ca", "Ga", "Ca", "Ca", "Ca", "Ca", "Ca", "Ca", "As", "Ca", "Ca", "Ca", "Ca", "Ca", "Ca"], "cartesian_positions_angstrom": [[-11.77, 2.495, -17.127], [-7.405, 1.367, -17.422], [-3.986, 4.521, -15.511], [-15.387, 4.889, -16.765], [-0.956, 2.897, -15.331], [-13.107, 2.805, -14.096], [-2.264, 6.032, -14.06], [-9.576, 1.667, -15.006], [-5.061, 5.74, -12.412], [-15.623, 5.628, -13.743], [-12.561, 5.792, -13.273], [-6.428, 2.697, -12.677], [-9.788, 4.474, -12.379], [-3.036, 3.016, -12.603], [0.571, 2.632, -12.57], [-10.65, 1.63, -12.227], [-1.211, 5.878, -11.141], [-5.285, 0.768, -9.765], [-13.497, 1.091, -10.47], [-8.396, 1.217, -10.228], [-15.65, 5.153, -9.566], [-11.119, 2.873, -9.84], [-6.106, 3.723, -9.581], [-8.981, 4.268, -9.518], [-3.351, 4.617, -9.698], [-3.12, 2.053, -9.798], [-13.385, 3.968, -8.913], [-0.106, 2.653, -9.42], [-6.457, 1.312, -7.375], [-8.658, 5.6, -7.375], [-16.519, 5.884, -7.304], [-4.116, 5.714, -7.334], [-12.639, 5.726, -7.296], [-10.61, 1.495, -7.447], [-14.499, 1.767, -7.394], [-2.092, 1.436, -7.318], [-12.527, 4.429, -5.22], [-14.615, 3.055, -5.22], [-8.351, 4.429, -5.22], [-10.439, 3.055, -5.22], [-4.176, 4.429, -5.22], [-6.264, 3.055, -5.22], [-16.703, 4.429, -5.22], [-2.088, 3.055, -5.22], [-12.527, 5.803, -3.132], [-14.615, 1.476, -3.132], [-8.351, 5.803, -3.132], [-10.439, 1.476, -3.132], [-4.176, 5.803, -3.132], [-6.264, 1.476, -3.132], [-16.703, 5.803, -3.132], [-2.088, 1.476, -3.132], [-12.527, 4.429, -1.044], [-14.615, 3.055, -1.044], [-8.351, 4.429, -1.044], [-10.439, 3.055, -1.044], [-4.176, 4.429, -1.044], [-6.264, 3.055, -1.044], [-16.703, 4.429, -1.044], [-2.088, 3.055, -1.044], [-12.527, 5.803, 1.044], [-14.615, 1.476, 1.044], [-8.351, 5.803, 1.044], [-10.439, 1.476, 1.044], [-4.176, 5.803, 1.044], [-6.264, 1.476, 1.044], [-16.703, 5.803, 1.044], [-2.088, 1.476, 1.044], [-12.527, 4.429, 3.132], [-14.615, 3.055, 3.132], [-8.351, 4.429, 3.132], [-10.439, 3.055, 3.132], [-4.176, 4.429, 3.132], [-6.264, 3.055, 3.132], [-16.703, 4.429, 3.132], [-2.088, 3.055, 3.132], [-12.527, 5.803, 5.22], [-14.615, 1.476, 5.22], [-8.351, 5.803, 5.22], [-10.439, 1.476, 5.22], [-4.176, 5.803, 5.22], [-6.264, 1.476, 5.22], [-16.703, 5.803, 5.22], [-2.088, 1.476, 5.22], [-0.091, 4.433, 7.28], [-12.564, 4.559, 7.278], [-4.154, 4.615, 7.336], [-15.53, 5.287, 9.549], [-14.647, 3.21, 7.163], [-6.215, 3.111, 7.326], [-8.376, 4.408, 7.353], [-10.538, 3.102, 7.358], [-2.343, 2.858, 7.36], [-3.17, 1.102, 9.039], [-1.758, 4.552, 9.698], [-14.542, 1.973, 9.48], [-5.688, 1.925, 9.682], [-12.31, 5.654, 10.008], [-9.096, 4.943, 9.81], [-0.231, 1.938, 10.917], [-5.314, 4.876, 10.218], [-10.7, 2.621, 10.144], [-8.112, 1.361, 11.536], [0.236, 5.078, 12.516], [-2.771, 4.824, 12.444], [-3.293, 1.848, 12.086], [-13.753, 2.638, 12.316], [-7.346, 4.344, 12.464], [-13.051, 5.564, 12.93], [-10.208, 4.301, 12.728], [0.07, 2.167, 13.812], [-5.056, 5.022, 14.055], [-2.188, 3.414, 14.615], [-8.189, 5.682, 14.7], [-7.326, 2.632, 14.884], [-14.656, 6.246, 15.255], [-4.475, 1.98, 14.895], [-11.154, 1.094, 14.665], [-1.994, 0.412, 15.415], [-9.62, 3.942, 16.19], [-5.933, 6.064, 17.234], [-3.787, 3.094, 17.575], [-12.398, 4.038, 17.335], [-9.561, 0.937, 17.353], [0.015, 3.388, 16.731], [-15.232, 0.548, 18.844], [-12.68, 1.091, 17.197], [-5.82, 1.355, 20.759], [-2.685, 5.884, 19.388], [-11.989, 1.565, 19.96], [-8.221, 3.773, 19.161], [-0.528, 0.461, 22.062], [-14.934, 3.438, 21.473]]}}, {"contact_face": "(110)", "contact_strains_percent": [6.1, 6.1], "area_angstrom2": 74.0, "formula": "As22Ca22Ga39Sb23", "electron_barrier_eV": 0.06, "hole_barrier_eV": 0.35, "interface_energy_J_per_m2": -2.94, "rough_electron_barriers_at_the_semiconductors_upper_and_lower_faces_from_the_field_in_its_middle_eV": [-0.31, 0.44], "k_mesh": [4, 4, 1], "largest_force_eV_per_angstrom": 0.075, "relaxation_settled": true, "thickest_mixed_layer_angstrom": 6.7, "contact_atoms": 22, "contact_atoms_over_3.6_angstrom_from_the_semiconductors": 0, "structure_from_the_learned_potential": {"lattice_angstrom": [[4.176, 5.905, 0.0], [-8.351, 5.905, 0.0], [1.778, 0.844, 40.082]], "species": ["As", "As", "As", "Ga", "Ca", "Ca", "As", "Sb", "Ga", "Ca", "Ca", "Sb", "Ga", "Sb", "Ca", "Ca", "Ga", "Sb", "Ga", "Ga", "As", "As", "As", "Ga", "Ga", "Ga", "Ga", "Ga", "Ga", "Sb", "Sb", "Sb", "As", "Ga", "As", "Ga", "As", "Ga", "Ga", "Sb", "Ga", "Sb", "Ga", "Sb", "As", "Ga", "As", "Ga", "As", "Ga", "Ga", "Sb", "Ga", "Sb", "Ga", "Sb", "As", "Ga", "As", "Ga", "As", "Ga", "Ga", "Sb", "Ga", "Sb", "Ga", "Sb", "As", "As", "Ga", "Ga", "As", "Ga", "Ga", "Ga", "Ga", "Sb", "Sb", "Sb", "Ca", "Ga", "As", "Ga", "As", "Ga", "Ca", "Ca", "As", "Sb", "Ca", "Ca", "Ca", "Sb", "Ca", "Sb", "Sb", "Ca", "Ca", "Ca", "Ca", "Ca", "Ca", "Ca", "Ca", "Ca"], "cartesian_positions_angstrom": [[-1.383, 6.244, -18.597], [-3.048, 9.92, -18.033], [-0.304, 2.261, -18.385], [-0.695, 4.398, -17.066], [-2.574, 7.728, -16.23], [-4.064, 11.807, -16.177], [1.464, 5.025, -15.839], [-2.877, 3.961, -15.534], [-5.346, 6.856, -15.429], [0.452, 7.165, -14.025], [-0.054, 3.24, -13.848], [-1.788, 9.472, -13.686], [-6.864, 6.184, -13.507], [-4.287, 7.839, -13.154], [-3.354, 4.849, -12.271], [-5.032, 10.817, -12.106], [0.042, 5.583, -11.608], [2.096, 7.748, -11.6], [-1.572, 7.684, -11.516], [-6.367, 7.33, -11.332], [-4.211, 4.609, -9.422], [-4.147, 10.35, -9.414], [0.023, 4.478, -9.356], [-2.049, 9.0, -9.464], [-6.242, 8.922, -9.4], [-2.15, 3.189, -9.324], [-4.181, 11.662, -7.333], [0.0, 5.845, -7.283], [-4.164, 5.819, -7.3], [-2.086, 7.415, -7.34], [2.107, 7.392, -7.321], [-6.28, 7.364, -7.293], [-4.176, 4.429, -5.22], [-2.088, 8.96, -5.22], [-4.176, 10.334, -5.22], [2.088, 3.055, -5.22], [0.0, 4.429, -5.22], [-2.088, 3.055, -5.22], [-4.176, 5.803, -3.132], [-2.088, 7.381, -3.132], [-4.176, 11.708, -3.132], [-6.264, 7.381, -3.132], [0.0, 5.803, -3.132], [2.088, 7.381, -3.132], [-4.176, 4.429, -1.044], [-2.088, 8.96, -1.044], [-4.176, 10.334, -1.044], [2.088, 3.055, -1.044], [0.0, 4.429, -1.044], [-2.088, 3.055, -1.044], [-4.176, 5.803, 1.044], [-2.088, 7.381, 1.044], [-4.176, 11.708, 1.044], [-6.264, 7.381, 1.044], [0.0, 5.803, 1.044], [2.088, 7.381, 1.044], [-4.176, 4.429, 3.132], [-2.088, 8.96, 3.132], [-4.176, 10.334, 3.132], [2.088, 3.055, 3.132], [0.0, 4.429, 3.132], [-2.088, 3.055, 3.132], [-4.176, 5.803, 5.22], [-2.088, 7.381, 5.22], [-4.176, 11.708, 5.22], [-6.264, 7.381, 5.22], [0.0, 5.803, 5.22], [2.088, 7.381, 5.22], [-4.133, 4.348, 7.191], [-4.264, 10.311, 7.255], [-2.136, 9.03, 7.243], [-2.031, 3.078, 7.282], [0.028, 4.499, 7.441], [-6.293, 8.857, 7.397], [-3.844, 5.509, 9.311], [-4.45, 11.638, 9.323], [-0.144, 6.212, 9.417], [-2.305, 7.69, 9.426], [-6.147, 6.859, 9.395], [-2.09, 1.801, 9.581], [0.66, 3.14, 10.867], [-2.817, 4.316, 11.313], [-5.048, 10.295, 11.34], [-4.616, 7.71, 11.513], [-0.613, 5.47, 11.778], [-6.956, 5.336, 11.998], [-1.719, 8.166, 12.469], [1.999, 6.77, 12.654], [-3.434, 3.361, 13.527], [0.742, 1.66, 13.686], [-0.921, 4.472, 14.462], [-5.045, 5.682, 14.343], [-5.073, 9.437, 14.11], [-2.746, 7.545, 15.376], [0.201, 8.126, 16.116], [1.708, 5.204, 16.422], [-5.892, 5.286, 17.499], [-2.81, 5.649, 17.835], [-4.137, 9.255, 17.614], [0.042, 1.352, 16.676], [-5.794, 6.903, 20.128], [0.824, 4.985, 19.533], [-5.229, 3.041, 19.868], [-1.222, 2.268, 22.379], [-2.645, 5.977, 22.046], [-4.096, 9.786, 22.259]]}, "structure_relaxed_in_r2scan": {"lattice_angstrom": [[4.176, 5.905, 0.0], [-8.351, 5.905, 0.0], [1.755, 0.871, 40.059]], "species": ["As", "As", "As", "Ga", "Ca", "Ca", "As", "Sb", "Ga", "Ca", "Ca", "Sb", "Ga", "Sb", "Ca", "Ca", "Ga", "Sb", "Ga", "Ga", "As", "As", "As", "Ga", "Ga", "Ga", "Ga", "Ga", "Ga", "Sb", "Sb", "Sb", "As", "Ga", "As", "Ga", "As", "Ga", "Ga", "Sb", "Ga", "Sb", "Ga", "Sb", "As", "Ga", "As", "Ga", "As", "Ga", "Ga", "Sb", "Ga", "Sb", "Ga", "Sb", "As", "Ga", "As", "Ga", "As", "Ga", "Ga", "Sb", "Ga", "Sb", "Ga", "Sb", "As", "As", "Ga", "Ga", "As", "Ga", "Ga", "Ga", "Ga", "Sb", "Sb", "Sb", "Ca", "Ga", "As", "Ga", "As", "Ga", "Ca", "Ca", "As", "Sb", "Ca", "Ca", "Ca", "Sb", "Ca", "Sb", "Sb", "Ca", "Ca", "Ca", "Ca", "Ca", "Ca", "Ca", "Ca", "Ca"], "cartesian_positions_angstrom": [[-1.398, 6.193, -18.588], [-3.042, 9.919, -18.048], [-0.297, 2.227, -18.327], [-0.7, 4.374, -17.058], [-2.523, 7.74, -16.262], [-4.058, 11.764, -16.163], [1.445, 5.015, -15.845], [-2.884, 3.971, -15.539], [-5.258, 6.767, -15.426], [0.432, 7.177, -14.037], [-0.074, 3.216, -13.866], [-1.82, 9.493, -13.743], [-6.872, 6.188, -13.531], [-4.258, 7.807, -13.154], [-3.408, 4.825, -12.227], [-5.016, 10.824, -12.11], [0.055, 5.535, -11.601], [2.064, 7.756, -11.613], [-1.587, 7.685, -11.534], [-6.359, 7.393, -11.355], [-4.213, 4.608, -9.401], [-4.142, 10.374, -9.411], [0.012, 4.474, -9.321], [-2.06, 8.991, -9.479], [-6.241, 8.955, -9.393], [-2.156, 3.184, -9.312], [-4.176, 11.674, -7.323], [-0.004, 5.851, -7.269], [-4.155, 5.832, -7.282], [-2.081, 7.423, -7.34], [2.106, 7.389, -7.314], [-6.275, 7.367, -7.296], [-4.176, 4.429, -5.22], [-2.088, 8.96, -5.22], [-4.176, 10.334, -5.22], [2.088, 3.055, -5.22], [0.0, 4.429, -5.22], [-2.088, 3.055, -5.22], [-4.176, 5.803, -3.132], [-2.088, 7.381, -3.132], [-4.176, 11.708, -3.132], [-6.264, 7.381, -3.132], [0.0, 5.803, -3.132], [2.088, 7.381, -3.132], [-4.176, 4.429, -1.044], [-2.088, 8.96, -1.044], [-4.176, 10.334, -1.044], [2.088, 3.055, -1.044], [0.0, 4.429, -1.044], [-2.088, 3.055, -1.044], [-4.176, 5.803, 1.044], [-2.088, 7.381, 1.044], [-4.176, 11.708, 1.044], [-6.264, 7.381, 1.044], [0.0, 5.803, 1.044], [2.088, 7.381, 1.044], [-4.176, 4.429, 3.132], [-2.088, 8.96, 3.132], [-4.176, 10.334, 3.132], [2.088, 3.055, 3.132], [0.0, 4.429, 3.132], [-2.088, 3.055, 3.132], [-4.176, 5.803, 5.22], [-2.088, 7.381, 5.22], [-4.176, 11.708, 5.22], [-6.264, 7.381, 5.22], [0.0, 5.803, 5.22], [2.088, 7.381, 5.22], [-4.137, 4.34, 7.178], [-4.275, 10.288, 7.231], [-2.142, 9.013, 7.251], [-2.026, 3.066, 7.288], [0.023, 4.508, 7.443], [-6.314, 8.835, 7.415], [-3.847, 5.507, 9.293], [-4.453, 11.604, 9.309], [-0.14, 6.218, 9.423], [-2.303, 7.685, 9.44], [-6.161, 6.83, 9.424], [-2.084, 1.777, 9.585], [0.626, 3.159, 10.814], [-2.85, 4.381, 11.352], [-5.077, 10.3, 11.324], [-4.68, 7.635, 11.57], [-0.626, 5.481, 11.783], [-7.002, 5.332, 12.087], [-1.719, 8.194, 12.465], [2.008, 6.759, 12.677], [-3.418, 3.361, 13.517], [0.774, 1.698, 13.652], [-0.923, 4.501, 14.494], [-5.037, 5.674, 14.377], [-5.008, 9.456, 14.112], [-2.702, 7.517, 15.356], [0.23, 8.128, 16.13], [1.757, 5.186, 16.362], [-5.894, 5.32, 17.49], [-2.812, 5.646, 17.857], [-4.118, 9.236, 17.603], [0.054, 1.377, 16.681], [-5.82, 6.943, 20.112], [0.799, 4.96, 19.499], [-5.198, 3.056, 19.828], [-1.255, 2.272, 22.316], [-2.635, 6.01, 21.964], [-4.113, 9.789, 22.234]]}}, {"contact_face": "(100)", "contact_strains_percent": [6.1, -0.0], "area_angstrom2": 98.6, "formula": "As30Ca36Ga49Sb26", "electron_barrier_eV": 0.27, "hole_barrier_eV": 0.14, "interface_energy_J_per_m2": -2.75, "rough_electron_barriers_at_the_semiconductors_upper_and_lower_faces_from_the_field_in_its_middle_eV": [0.41, 0.13], "k_mesh": [4, 2, 1], "largest_force_eV_per_angstrom": 0.07, "relaxation_settled": true, "thickest_mixed_layer_angstrom": 5.4, "contact_atoms": 36, "contact_atoms_over_3.6_angstrom_from_the_semiconductors": 0, "structure_from_the_learned_potential": {"lattice_angstrom": [[8.351, 0.0, 0.0], [0.0, 11.811, 0.0], [-1.483, 4.898, 40.73]], "species": ["Ca", "Ca", "Ca", "Ca", "As", "As", "Ca", "Ga", "Ga", "Ca", "As", "As", "Sb", "Ca", "Ca", "Ca", "Ca", "As", "Ca", "Ga", "Ca", "Sb", "Ga", "Sb", "Sb", "Sb", "Ga", "Ga", "Ga", "As", "As", "As", "Ga", "Ga", "As", "Ga", "Ga", "Ga", "Ga", "Ga", "Ga", "Sb", "Sb", "Sb", "Sb", "As", "Ga", "As", "Ga", "As", "Ga", "As", "Ga", "Ga", "Sb", "Ga", "Sb", "Ga", "Sb", "Ga", "Sb", "As", "Ga", "As", "Ga", "As", "Ga", "As", "Ga", "Ga", "Sb", "Ga", "Sb", "Ga", "Sb", "Ga", "Sb", "As", "Ga", "As", "Ga", "As", "Ga", "As", "Ga", "Ga", "Sb", "Ga", "Sb", "Ga", "Sb", "Ga", "Sb", "As", "As", "As", "As", "Ga", "Ga", "Ga", "Ga", "Ga", "Ga", "Ga", "Sb", "Ga", "Sb", "Sb", "Sb", "Ga", "Ca", "Ca", "Ca", "Ca", "Ca", "Ca", "As", "As", "Sb", "Ga", "Ca", "Ca", "As", "Ca", "As", "Ca", "Ca", "As", "Ca", "Ca", "Ca", "Ca", "Ca", "Ca", "Ca", "Ca", "Ca", "Ca", "Ca", "Ca", "Ca"], "cartesian_positions_angstrom": [[7.514, 0.729, -17.809], [3.868, 0.492, -17.492], [3.36, 8.424, -17.3], [7.878, 8.208, -17.249], [5.636, 6.507, -18.337], [5.654, 2.562, -16.785], [3.648, 4.647, -16.577], [1.567, 2.229, -16.732], [1.386, 10.983, -16.588], [7.7, 4.53, -16.298], [1.552, 6.638, -15.739], [7.382, 10.529, -15.665], [3.416, 10.545, -14.717], [4.044, 7.468, -13.965], [4.314, 1.832, -14.136], [0.163, 1.129, -14.261], [0.781, 8.975, -13.818], [4.759, 4.697, -13.656], [1.772, 4.563, -13.459], [7.153, 3.862, -13.244], [6.064, 10.46, -13.04], [6.335, 7.619, -11.67], [0.186, 11.46, -11.612], [1.976, 1.744, -11.686], [2.003, 7.216, -11.525], [6.466, 1.565, -11.647], [8.069, 5.6, -11.454], [4.014, 11.908, -11.481], [4.321, 5.818, -11.395], [4.14, 10.393, -9.451], [4.229, 4.401, -9.379], [0.052, 10.379, -9.357], [2.077, 8.914, -9.429], [6.289, 9.049, -9.45], [8.296, 4.467, -9.273], [2.045, 3.128, -9.437], [6.301, 3.006, -9.373], [4.147, 11.696, -7.308], [4.199, 5.809, -7.302], [0.031, 11.723, -7.28], [8.336, 5.856, -7.243], [6.252, 7.44, -7.356], [2.097, 1.516, -7.349], [2.109, 7.378, -7.306], [6.255, 1.426, -7.301], [0.0, 10.334, -5.22], [6.264, 8.96, -5.22], [0.0, 4.429, -5.22], [6.264, 3.055, -5.22], [4.176, 10.334, -5.22], [2.088, 8.96, -5.22], [4.176, 4.429, -5.22], [2.088, 3.055, -5.22], [0.0, 11.708, -3.132], [6.264, 7.381, -3.132], [0.0, 5.803, -3.132], [6.264, 1.476, -3.132], [4.176, 11.708, -3.132], [2.088, 7.381, -3.132], [4.176, 5.803, -3.132], [2.088, 1.476, -3.132], [0.0, 10.334, -1.044], [6.264, 8.96, -1.044], [0.0, 4.429, -1.044], [6.264, 3.055, -1.044], [4.176, 10.334, -1.044], [2.088, 8.96, -1.044], [4.176, 4.429, -1.044], [2.088, 3.055, -1.044], [0.0, 11.708, 1.044], [6.264, 7.381, 1.044], [0.0, 5.803, 1.044], [6.264, 1.476, 1.044], [4.176, 11.708, 1.044], [2.088, 7.381, 1.044], [4.176, 5.803, 1.044], [2.088, 1.476, 1.044], [0.0, 10.334, 3.132], [6.264, 8.96, 3.132], [0.0, 4.429, 3.132], [6.264, 3.055, 3.132], [4.176, 10.334, 3.132], [2.088, 8.96, 3.132], [4.176, 4.429, 3.132], [2.088, 3.055, 3.132], [0.0, 11.708, 5.22], [6.264, 7.381, 5.22], [0.0, 5.803, 5.22], [6.264, 1.476, 5.22], [4.176, 11.708, 5.22], [2.088, 7.381, 5.22], [4.176, 5.803, 5.22], [2.088, 1.476, 5.22], [4.2, 4.352, 7.21], [8.33, 4.345, 7.204], [0.017, 10.42, 7.316], [4.159, 10.444, 7.327], [6.254, 9.117, 7.23], [6.262, 2.957, 7.366], [2.098, 8.95, 7.373], [2.092, 2.975, 7.396], [4.392, 5.65, 9.243], [8.13, 5.648, 9.225], [8.307, 11.624, 9.587], [6.244, 7.66, 9.449], [4.211, 11.636, 9.625], [2.104, 7.238, 9.504], [2.065, 1.534, 9.652], [6.266, 1.753, 9.751], [6.278, 4.648, 10.848], [2.062, 10.117, 11.251], [6.301, 10.217, 11.366], [4.197, 6.806, 11.96], [0.217, 2.993, 11.883], [3.931, 3.01, 11.77], [8.329, 6.952, 11.812], [1.985, 5.171, 12.734], [8.398, 9.534, 13.532], [4.182, 9.525, 13.75], [4.292, 6.057, 16.421], [2.026, 11.711, 14.637], [6.404, 11.693, 14.645], [8.349, 2.021, 14.802], [1.97, 7.477, 14.739], [4.231, 1.896, 14.48], [6.259, 4.043, 14.802], [6.48, 7.764, 14.939], [8.437, 6.445, 16.727], [2.194, 3.943, 15.231], [4.202, 9.201, 17.274], [6.31, 5.78, 18.531], [4.392, 1.812, 17.302], [8.452, 9.293, 17.521], [10.6, 5.882, 18.573], [8.416, 1.712, 17.616], [4.206, 8.43, 21.224], [4.172, 2.954, 20.662], [2.211, 11.439, 20.036], [8.412, 7.958, 21.094], [8.419, 3.5, 20.969], [6.266, 11.454, 20.107]]}, "structure_relaxed_in_r2scan": {"lattice_angstrom": [[8.351, 0.0, 0.0], [0.0, 11.811, 0.0], [-1.457, 4.916, 40.737]], "species": ["Ca", "Ca", "Ca", "Ca", "As", "As", "Ca", "Ga", "Ga", "Ca", "As", "As", "Sb", "Ca", "Ca", "Ca", "Ca", "As", "Ca", "Ga", "Ca", "Sb", "Ga", "Sb", "Sb", "Sb", "Ga", "Ga", "Ga", "As", "As", "As", "Ga", "Ga", "As", "Ga", "Ga", "Ga", "Ga", "Ga", "Ga", "Sb", "Sb", "Sb", "Sb", "As", "Ga", "As", "Ga", "As", "Ga", "As", "Ga", "Ga", "Sb", "Ga", "Sb", "Ga", "Sb", "Ga", "Sb", "As", "Ga", "As", "Ga", "As", "Ga", "As", "Ga", "Ga", "Sb", "Ga", "Sb", "Ga", "Sb", "Ga", "Sb", "As", "Ga", "As", "Ga", "As", "Ga", "As", "Ga", "Ga", "Sb", "Ga", "Sb", "Ga", "Sb", "Ga", "Sb", "As", "As", "As", "As", "Ga", "Ga", "Ga", "Ga", "Ga", "Ga", "Ga", "Sb", "Ga", "Sb", "Sb", "Sb", "Ga", "Ca", "Ca", "Ca", "Ca", "Ca", "Ca", "As", "As", "Sb", "Ga", "Ca", "Ca", "As", "Ca", "As", "Ca", "Ca", "As", "Ca", "Ca", "Ca", "Ca", "Ca", "Ca", "Ca", "Ca", "Ca", "Ca", "Ca", "Ca", "Ca"], "cartesian_positions_angstrom": [[7.561, 0.762, -17.791], [3.848, 0.535, -17.529], [3.332, 8.404, -17.291], [7.908, 8.179, -17.232], [5.623, 6.6, -18.407], [5.661, 2.559, -16.778], [3.681, 4.646, -16.561], [1.604, 2.307, -16.661], [1.387, 10.908, -16.652], [7.738, 4.474, -16.286], [1.575, 6.617, -15.718], [7.397, 10.519, -15.671], [3.423, 10.544, -14.774], [4.008, 7.468, -13.942], [4.293, 1.839, -14.17], [0.173, 1.144, -14.295], [0.793, 8.971, -13.825], [4.773, 4.702, -13.655], [1.764, 4.524, -13.469], [7.155, 3.876, -13.258], [6.057, 10.457, -13.064], [6.321, 7.608, -11.676], [0.195, 11.449, -11.612], [1.972, 1.719, -11.689], [1.991, 7.211, -11.528], [6.447, 1.568, -11.681], [8.071, 5.608, -11.449], [4.011, 11.888, -11.457], [4.311, 5.809, -11.387], [4.134, 10.384, -9.431], [4.225, 4.396, -9.378], [0.046, 10.377, -9.361], [2.07, 8.909, -9.44], [6.281, 9.05, -9.461], [8.288, 4.462, -9.272], [2.041, 3.122, -9.445], [6.294, 2.99, -9.394], [4.141, 11.697, -7.299], [4.202, 5.806, -7.3], [0.031, 11.718, -7.279], [8.329, 5.849, -7.243], [6.251, 7.44, -7.361], [2.094, 1.518, -7.351], [2.104, 7.376, -7.316], [6.253, 1.427, -7.309], [0.0, 10.334, -5.22], [6.264, 8.96, -5.22], [0.0, 4.429, -5.22], [6.264, 3.055, -5.22], [4.176, 10.334, -5.22], [2.088, 8.96, -5.22], [4.176, 4.429, -5.22], [2.088, 3.055, -5.22], [0.0, 11.708, -3.132], [6.264, 7.381, -3.132], [0.0, 5.803, -3.132], [6.264, 1.476, -3.132], [4.176, 11.708, -3.132], [2.088, 7.381, -3.132], [4.176, 5.803, -3.132], [2.088, 1.476, -3.132], [0.0, 10.334, -1.044], [6.264, 8.96, -1.044], [0.0, 4.429, -1.044], [6.264, 3.055, -1.044], [4.176, 10.334, -1.044], [2.088, 8.96, -1.044], [4.176, 4.429, -1.044], [2.088, 3.055, -1.044], [0.0, 11.708, 1.044], [6.264, 7.381, 1.044], [0.0, 5.803, 1.044], [6.264, 1.476, 1.044], [4.176, 11.708, 1.044], [2.088, 7.381, 1.044], [4.176, 5.803, 1.044], [2.088, 1.476, 1.044], [0.0, 10.334, 3.132], [6.264, 8.96, 3.132], [0.0, 4.429, 3.132], [6.264, 3.055, 3.132], [4.176, 10.334, 3.132], [2.088, 8.96, 3.132], [4.176, 4.429, 3.132], [2.088, 3.055, 3.132], [0.0, 11.708, 5.22], [6.264, 7.381, 5.22], [0.0, 5.803, 5.22], [6.264, 1.476, 5.22], [4.176, 11.708, 5.22], [2.088, 7.381, 5.22], [4.176, 5.803, 5.22], [2.088, 1.476, 5.22], [4.2, 4.346, 7.206], [8.329, 4.34, 7.196], [0.019, 10.42, 7.318], [4.155, 10.438, 7.33], [6.255, 9.105, 7.234], [6.262, 2.944, 7.385], [2.097, 8.946, 7.368], [2.089, 2.975, 7.402], [4.374, 5.66, 9.228], [8.154, 5.664, 9.204], [8.319, 11.616, 9.591], [6.246, 7.638, 9.472], [4.205, 11.624, 9.628], [2.107, 7.234, 9.493], [2.071, 1.52, 9.653], [6.268, 1.704, 9.762], [6.282, 4.712, 10.84], [2.067, 10.096, 11.254], [6.304, 10.197, 11.365], [4.184, 6.799, 11.964], [0.21, 2.978, 11.875], [3.925, 3.004, 11.787], [8.36, 6.954, 11.818], [1.999, 5.154, 12.73], [8.399, 9.516, 13.538], [4.186, 9.509, 13.742], [4.298, 6.061, 16.368], [2.029, 11.706, 14.634], [6.366, 11.693, 14.658], [8.34, 1.987, 14.744], [1.992, 7.469, 14.724], [4.208, 1.899, 14.5], [6.247, 4.02, 14.85], [6.479, 7.752, 14.943], [8.459, 6.364, 16.659], [2.125, 3.946, 15.248], [4.18, 9.154, 17.316], [6.311, 5.822, 18.487], [4.324, 1.906, 17.304], [8.438, 9.226, 17.533], [10.614, 5.874, 18.532], [8.375, 1.706, 17.57], [4.228, 8.438, 21.246], [4.247, 2.887, 20.748], [2.17, 11.494, 20.067], [8.452, 7.992, 21.139], [8.443, 3.461, 20.912], [6.28, 11.45, 20.092]]}}], "notes_on_the_results": {"notes": ["in cells 1, 2, 3 and 4 the two interfaces together are rich in the semiconductor's anions, as the search could choose among a face's endings and add atoms; a real contact with fewer to draw on could have another barrier", "in cells 1, 2, 3 and 4 none of the contact's atoms is clear of the semiconductor's, so the Fermi level is the reacted layer's, which needn't be a metal", "at electron barriers under 0.19 eV the Fermi level is inside r²SCAN's own conduction band, whose electrons may hold the barrier up", "in all of its cells the two crystals have mixed, so the interface isn't abrupt: the barrier there is that of the mixed layer found, and not of the contact's own crystal and face, and the interface energy includes the heat of that reaction, as far as this thin cell and short search let it go", "the search could add or remove atoms at the chemical potentials given, as if from a reservoir, and the interface energy includes what that gained; had the two crystals been their only source, with pure elements left over or the alloy's proportions shifted, the same cells would give −2.86 J/m², or less if those elements reacted in turn", "in cell 2 the thin contact has sheared, changed its structure or lost its order, as most atoms in its middle have left its crystal's sites, and the interface energy includes what that gained"]}, "run_times": ["structure search with the learned potential PET-MAD, 4 runs (64 to 141 atoms): 339 to 638 s each on 16 vCPUs (AMD EPYC).", "r²SCAN relaxation in our DFT code, 4 runs (64 to 141 atoms): 61 to 562 s each on 16 vCPUs (AMD EPYC).", "r²SCAN single point in our DFT code (64 atoms): 190 s on 16 vCPUs (AMD EPYC).", "r²SCAN single point in our DFT code, 2 runs (106 to 133 atoms): 188 to 229 s each on 16 vCPUs (AMD EPYC, Intel Xeon).", "r²SCAN single point in our DFT code (141 atoms): 96 s on 60 vCPUs (Intel Xeon)."]}